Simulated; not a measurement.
{"formula": "Yb2In3Ga", "space_group": "P3m1", "property": "plasma frequency and Fermi velocity", "method": {"name": "r²SCAN", "program": "The DFT code and BoltzTraP2 26.3.1", "known_error": "In our tests on 28 metals, its plasma frequencies missed the measured ones by 13% in the median and were mostly too high, most of all in the magnets Fe and FeSn, at 1.7 and 2.6 times the measured."}, "notes": ["BoltzTraP2 interpolated the bands from 173 irreducible k-points. The sums over the Fermi surface are at 300 K, without spin–orbit coupling. The plasma frequency is Drude's, unscreened. All electrons are taken to have one mean free path λ, which isn't calculated. Correlations that make electrons heavier are left out.", "The remaining notes are on the crystal's structure and ground state.", "r²SCAN binds trivalent Yb too weakly, by about 0.6 eV for each Yb atom beyond its usual error, and divalent YbCl₂ by 0.4, in our tests against measurement. It also puts Yb's filled 4f levels too high, which narrows the gap of a compound of divalent Yb or closes it."], "caution": "The crystal's structure or ground state is in some doubt; see the notes after the results.", "structure": {"cell": {"a": 4.781, "c": 7.495}, "sites": [["Yb", "1a", 0, 0, 0], ["Yb", "1a", 0, 0, 0.4852], ["In", "1b", "1/3", "2/3", 0.212], ["In", "1b", "1/3", "2/3", 0.7936], ["In", "1c", "2/3", "1/3", 0.6949], ["Ga", "1c", "2/3", "1/3", 0.3001]], "relaxed_in": "r²SCAN", "starting_structure": "a calculated one from the Open Quantum Materials Database"}, "values": {"plasma_frequency_eV": 2.39, "rms_fermi_velocity_1e5_m_per_s": 4.39, "resistivity_times_mean_free_path_1e-16_ohm_m2": 40.1, "lowest_plasma_frequency_eV": 1.64, "highest_plasma_frequency_eV": 2.68, "resistivity_times_mean_free_path_along_best_axis_1e-16_ohm_m2": 32.9, "resistivity_times_mean_free_path_along_worst_axis_1e-16_ohm_m2": 72.0}, "ground_state": {"method": "r²SCAN", "program": "dft", "energy_above_hull_meV_per_atom": 25, "magnetic_order": "none"}, "notes_on_the_results": {"notes": ["The plasma frequency is 2.68 eV in the ab plane and 1.64 along c, with a root mean square of 2.39. On their own k-mesh, these sums have 0.28 states per eV and atom at the Fermi level.", "The resistivity times λ is 32.9 × 10⁻¹⁶ Ω m² in the ab plane and 72.0 along c, with a harmonic mean of 40.1.", "The remaining notes are on the crystal's structure and ground state.", "Spin–orbit coupling takes the ground state's density of states at the Fermi level from 0.30 to 1.52 per eV per atom. So large a change may come from a sharp peak, and is then unreliable."]}, "run_times": {"this_property": ["r²SCAN single point with band energies, 2 runs (6 atoms, 384 k-points): 27 s (bands at 80 k-points) and 35 s (bands at 173 k-points) on 4 vCPUs (Intel Xeon).", "r²SCAN single point with band energies (6 atoms, 384 k-points, bands at 320 k-points): 21 s on 16 vCPUs (Intel Xeon).", "BoltzTraP2, band interpolation and Boltzmann transport, 2 runs (6 atoms): 13 s (15 bands, 80 irreducible k-points) and 16 s (16 bands, 173 irreducible k-points) on 4 vCPUs (Intel Xeon).", "Together these used 12 vCPU-minutes."]}}